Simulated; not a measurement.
{"material": "amorphous Al₃₉Hf₃₇Mg₂₄ oxide", "nominal_atomic_percent": {"Al": 15.2, "Hf": 14.42, "Mg": 9.36, "O": 61.01}, "how_its_cells_were_made": "The learned potential PET-MAD-S 1.6 cooled 6 melts of about 103 atoms (starting temperature 4100 to 4300 K) at 90 to 95 K/ps, with its pressure corrected to DFT's, to 45% of their starting temperature, and then to 300 K in a few ps. VASP, in r²SCAN+rVV10 without spin, then relaxed each glass's atoms and volume at 0 K. Springs kept the hot anions from pairing. So fast a quench leaves more disorder than a real glass has, and the composition may really crystallise or unmix.", "cells": 6, "density": {"method": "The volume that VASP's r²SCAN+rVV10 gave after the learned potential's quench.", "known_error": "It was 4% from the measured density (root mean square) in 45 oxide glasses and dense films.", "g_per_cm3": 6.11}, "thermal_conductivity": {"method": "Calculated by the harmonic theory of Allen and Feldman, in r²SCAN+rVV10 without spin, by our plane-wave PAW DFT code. That relaxed each cell's atoms again at its volume, to 0.003 eV/Å, and found its force constants by perturbation theory, at 500 eV and Γ. They were interpolated to 4×4×4 wavevectors, with the long-ranged forces of the Born charges. A mode's diffusivity sums its couplings to the others by the heat flux, and we gave that sum's delta function a Gaussian's standard deviation of 1.2 to 1.3 meV, which is four spacings of the lower half of the modes. The modes have Bose–Einstein statistics, and the structure is frozen at every temperature. Anharmonicity, the long free paths of sound waves, any electrons' heat and a film's interfaces are left out.", "known_error": "It usually reads low, and it failed its check on films. For about 55 bulk oxide glasses at room temperature, it gave a median 0.8 of the measured value, and 0.65 to 1.1 for eight in ten. About a quarter of those were measured as diffusivities, which we multiplied by our own heat capacities. For 19 oxide and nitride films the median was 0.8 too, but that range was 0.5 to 1.6, and it predicted the changes between one laboratory's films no better than assuming none. In–Zn and In–Ga–Zn oxides read 0.45 to 0.75, and no oxide of Hf or Zr could be checked. Other temperatures are nearly unchecked, and the cold values can be much lower still, as Si₃N₄'s was at 100 K.", "numerical_tests": "In tests on three to fourteen oxide cells each, other k-points, a higher cutoff or HSE06 moved the value at 300 K by under 2%. Twice the atoms moved Al₂O₃'s by 2%, and SiO₂'s by −1 ± 8%. VASP's force constants, with our own sum, agreed within 3% in two cells.", "at_300_k_w_per_m_k": 0.969, "its_standard_error_over_the_cells": 0.02, "by_cell_at_300_k_w_per_m_k": {"1": 0.935, "2": 0.951, "3": 0.956, "4": 0.991, "5": 1.06, "6": 0.917}, "thermal_diffusivity_at_300_k_mm2_per_s": 0.374, "by_temperature_w_per_m_k": {"100 K": 0.396, "150 K": 0.602, "200 K": 0.763, "250 K": 0.882, "300 K": 0.969, "400 K": 1.08, "500 K": 1.14, "600 K": 1.18}}, "minimum_thermal_conductivity": {"method": "Cahill and Pohl's formula, for comparison, with the speeds of sound from Voigt's averages of VASP's r²SCAN+rVV10 elastic constants. For those a learned potential proposed how the ions follow a strain.", "known_error": "For about 75 oxides and nitrides, the value at 300 K was a median 1.0 times the measured one, and 0.7 to 1.6 for eight in ten. Such cells' Young's moduli average about a fifth under the measured ones, so the speeds are probably a tenth low.", "longitudinal_and_transverse_speeds_km_per_s": [5.91, 3.17], "at_300_k_w_per_m_k": 1.1, "at_high_temperature_w_per_m_k": 1.3}, "thermodynamics": {"method": "Our harmonic sums over the same r²SCAN+rVV10 modes of our DFT code, at constant volume.", "known_error": "They weren't checked against measurements. They leave out anharmonicity, expansion, the glass transition and the configurational entropy.", "heat_capacity_j_per_g_k": {"100 K": 0.149, "150 K": 0.241, "200 K": 0.318, "250 K": 0.378, "300 K": 0.423, "400 K": 0.483, "500 K": 0.518, "600 K": 0.539}, "vibrational_entropy_at_300_k_j_per_k_and_mole_of_atoms": 16.7, "zero_point_energy_mev_per_atom": 77.4}, "vibrations": {"method": "Our sums over the same harmonic r²SCAN+rVV10 modes and Allen–Feldman diffusivities of our DFT code, with the cells pooled. A participation ratio is 1 where all atoms share a mode's energy equally.", "known_error": "They weren't checked against measurements. In four cells of various glasses, VASP's wavenumbers agreed within about 5 cm⁻¹ (root mean square). So small a cell describes the lowest band poorly, and overstates a localised mode's participation ratio.", "columns": ["per cent of the modes", "their mean diffusivity in mm²/s", "per cent of the conductivity at 300 K", "their mean participation ratio at Γ", "per cent of the infrared intensity at Γ, by the Born charges of every cell"], "by_wavenumber_per_cm": {"0 to 50": [0.8, 1.341, 3.9, 0.12, 0.0], "50 to 100": [5.2, 0.523, 10.2, 0.16, 0.6], "100 to 150": [7.3, 0.376, 10.0, 0.21, 1.5], "150 to 200": [7.2, 0.386, 9.8, 0.35, 2.9], "200 to 250": [7.2, 0.382, 9.4, 0.41, 4.3], "250 to 300": [7.5, 0.378, 9.3, 0.42, 7.2], "300 to 350": [7.5, 0.397, 9.3, 0.44, 8.0], "350 to 400": [7.7, 0.385, 8.6, 0.41, 8.6], "400 to 450": [7.3, 0.363, 7.1, 0.4, 9.5], "450 to 500": [7.0, 0.348, 6.1, 0.38, 11.3], "500 to 550": [6.6, 0.321, 4.8, 0.37, 10.3], "550 to 600": [5.9, 0.28, 3.4, 0.34, 7.4], "600 to 650": [5.2, 0.268, 2.6, 0.3, 6.8], "650 to 700": [4.3, 0.261, 1.9, 0.26, 5.6], "700 to 750": [4.0, 0.248, 1.5, 0.26, 5.2], "750 to 800": [3.5, 0.222, 1.0, 0.2, 3.3], "800 to 850": [3.0, 0.206, 0.7, 0.16, 3.3], "850 to 900": [1.9, 0.207, 0.4, 0.1, 2.6], "900 to 950": [0.9, 0.088, 0.1, 0.05, 1.0], "950 to 1000": [0.2, 0.056, 0.0, 0.02, 0.3]}}, "dielectric_response": {"method": "Perturbation theory in r²SCAN+rVV10 by our DFT code, on a shifted 2×2×2 mesh, with the ions' part from the harmonic modes at Γ. One soft mode can dominate that part in a cell, so these are medians over every cell.", "known_error": "These weren't themselves checked against measurements. In 356 oxide cells both constants were a median 2% above those of a method in VASP, whose static constant erred by about 25% against measured oxides. That one was 1.6 to 1.8 times too high for five of nine films with much La or Zr, and only 0.4 to 0.6 of the four highest measured constants, those of Nb₂O₅, SrTa₂O₆, LaLuO₃ and a bismuth borate.", "electronic_dielectric_constant": 3.53, "static_dielectric_constant": 13.9, "mean_born_charges_e": {"Al": 2.85, "Hf": 4.66, "Mg": 2.1, "O": -2.14}}, "run_times": ["r²SCAN+rVV10 relaxation, perturbation theory with a field and Allen–Feldman sums in our DFT code, 6 runs (97 to 105 atoms): 505 to 730 s each on 16 vCPUs (AMD EPYC)."]}